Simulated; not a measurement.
{"formula": "TiV2Co9", "space_group": "P4/mmm", "property": "plasma frequency and Fermi velocity", "method": {"name": "r²SCAN", "program": "The DFT code and BoltzTraP2 26.3.1", "known_error": "In our tests on 28 metals, its plasma frequencies missed the measured ones by 13% in the median and were mostly too high, most of all in the magnets Fe and FeSn, at 1.7 and 2.6 times the measured."}, "notes": ["BoltzTraP2 interpolated the bands from 980 irreducible k-points. The sums over the Fermi surface are at 300 K, without spin–orbit coupling. The plasma frequency is Drude's, unscreened. All electrons are taken to have one mean free path λ, which isn't calculated. Correlations that make electrons heavier are left out.", "These are the figures of the magnetic order that is given, and can change much with that order.", "The remaining notes are on the crystal's structure and ground state.", "r²SCAN puts the magnetic metals Cr, Fe and Co too low in energy beside many of their compounds, so one that has been made can seem unstable, most of all where that element is among its competing phases.", "r²SCAN can give a metal moments that are too large, or that the real one lacks, and can choose the wrong order."], "values": {"plasma_frequency_eV": 3.85, "rms_fermi_velocity_1e5_m_per_s": 2.85, "resistivity_times_mean_free_path_1e-16_ohm_m2": 11.2, "lowest_plasma_frequency_eV": 3.33, "highest_plasma_frequency_eV": 4.09, "resistivity_times_mean_free_path_along_best_axis_1e-16_ohm_m2": 9.66, "resistivity_times_mean_free_path_along_worst_axis_1e-16_ohm_m2": 16.4, "spin_polarisation_of_current_percent": -45}, "structure": {"cell": {"a": 3.539, "c": 10.618}, "sites": [["Ti", "1a", 0, 0, 0], ["V", "2g", 0, 0, 0.3329], ["Co", "1c", 0.5, 0.5, 0], ["Co", "2e", 0, 0.5, 0.5], ["Co", "2h", 0.5, 0.5, 0.3361], ["Co", "4i", 0, 0.5, 0.1739]], "relaxed_in": "r²SCAN", "starting_structure": "a calculated one from the Alexandria database"}, "ground_state": {"method": "r²SCAN", "program": "dft", "energy_above_hull_meV_per_atom": 39, "magnetic_order": "ferrimagnetic"}, "notes_on_the_results": {"notes": ["The plasma frequency is 4.09 eV in the ab plane and 3.33 along c, with a root mean square of 3.85.", "The resistivity times λ is 9.66 × 10⁻¹⁶ Ω m² in the ab plane and 16.4 along c, with a harmonic mean of 11.2.", "The mean plasma frequency is 2.02 eV for the majority spin and 3.28 eV for the minority spin, which add in squares. In these sums the two spins have 0.03 and 0.75 states per eV and atom, with root-mean-square velocities of 7.87 and 2.47 × 10⁵ m/s. With one relaxation time, the current's spin polarisation is 45%, in favour of the minority spin."]}, "run_times": {"this_property": ["r²SCAN single point with band energies, 9 runs (12 atoms, 726 k-points, spin-polarised): from 15 s (bands at 327 k-points) to 42 s (bands at 320 k-points) on 16 vCPUs (AMD EPYC), summing to 4.6 min.", "BoltzTraP2, band interpolation and Boltzmann transport, 4 runs (12 atoms): from 9 s (23 bands, 60 irreducible k-points) to 18 s (24 bands, 980 irreducible k-points) on 4 vCPUs (AMD EPYC), summing to 52 s.", "Together these used 77 vCPU-minutes."]}}